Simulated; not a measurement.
{"formula": "InCrSe3", "space_group": "Pnma", "property": "Bader charges", "method": {"name": "r²SCAN+rVV10, with Bader's analysis of the density", "program": "our DFT code", "known_error": "In our tests on over 100 crystals, our DFT code's and VASP's mean charges of an element differed by 0.01 e in the median, and by about 0.3 e at most, in perchlorates, where our DFT code's match a calculation with all the electrons."}, "notes": ["Sites are numbered by element in the order of the structure's list, and are given only where an element's atoms differ by 0.05 e or more.", "A Bader charge is not an oxidation state: in a salt it's usually smaller, and in an alloy it also counts how the atoms share the space.", "Our own script averages the atoms' charges, and gives any maximum of the density on a bond between two like atoms of a non-metal or metalloid to those atoms.", "The remaining notes are on the crystal's structure and ground state.", "Without a U, the gap in r²SCAN+rVV10 of a compound with moments on an open d shell can be several times too narrow.", "r²SCAN+rVV10 can choose the wrong magnetic order, or give one to a crystal that really has none."], "values": {"mean_charges_e": {"In": 1.12, "Cr": 1.27, "Se": -0.8}, "charges_of_unlike_sites_e": {"Se1": -0.79, "Se2": -0.76, "Se3": -0.83}, "mean_basin_volumes_Å3": {"In": 20.4, "Cr": 11.1, "Se": 32.0}}, "structure": {"cell": {"a": 10.581, "b": 3.862, "c": 12.696}, "sites": [["In", "4c", 0.2238, 0.25, 0.1985], ["Cr", "4c", 0.4099, 0.25, 0.8911], ["Se", "4c", 0.2514, 0.25, 0.4004], ["Se", "4c", 0.4359, 0.25, 0.6861], ["Se", "4c", 0.4304, 0.25, 0.0911]], "relaxed_in": "r²SCAN+rVV10", "starting_structure": "a calculated one from the Alexandria database"}, "ground_state": {"method": "r²SCAN+rVV10", "program": "our DFT code", "energy_above_hull_meV_per_atom": 31, "magnetic_order": "antiferromagnetic"}, "run_times": {"this_property": ["Our DFT code, r²SCAN+rVV10 single point with Bader charges (20 atoms, 84 k-points, spin-polarised): 64 s on 16 vCPUs (AMD EPYC)."]}}